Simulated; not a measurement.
{"property": "formation energy and charge levels of a defect in a 2D semiconductor or insulator", "host": "monolayer WTe₂ (2H)", "formula": "WTe2", "defect": "Br on a site of Te", "symbol": "Br_Te", "series": ["Atoms on a site of Te, in monolayer WTe₂, with what is put in changing", "Monolayers with Br on the site of an anion, with the host changing"], "method": "Plane-wave PAW DFT in our DFT code, on a free-standing monolayer that repeats only in its plane, with no symmetry and no vibrations. r²SCAN+rVV10 made 66 rough relaxations in a cell of 36 sites at one k-point, from different sites, remade bonds, random moves and net spins, and from the lowest neutral shapes among 120 relaxations in a learned potential. The search had no starts from the learned potential PET-MAD. In 3,051 other cases its starts gave a neutral form over 0.1 eV (4% of a typical gap) below the other first starts' in 1.0%, and such a form of another defect in 2.4%. That test covered only neutral states. r²SCAN+rVV10 relaxed the lowest few at each charge in the main cell of 108 sites at Γ, and HSE06, which has no dispersion here, relaxed the lowest few of those, and each charge's shape at the next. r²SCAN+rVV10 also tried HSE06's lowest. rev-vdW-DF2 relaxed only r²SCAN+rVV10's lowest, or failing that HSE06's. Each of these three functionals has its own lattice, which is held. Forces were brought under 0.025 eV/Å. The charges from −2 to +2 were tried. The screened hybrid is a single point on HSE06's structure. It is r²SCAN with a share of exact exchange that follows the sheet's calculated screening, from 5% at short range to 100% at long range. Spin–orbit coupling is only in the values that name it, which are single points with any moment along the normal. Each listed charge's lowest state in the main cell was tested by our DFT code's search for lower electronic states. A charged cell is corrected to a lone defect by our own form of the dielectric-slab correction (after Komsa and others, Phys. Rev. X 4, 031044), with r²SCAN+rVV10's static polarisabilities and the far atoms' potentials.", "lab_check_and_known_error": "This kind missed its lab check for levels, sites and ionisation energies, and passed it for the type of doping. The levels were measured by tunnelling in Mo and W dichalcogenides on substrates, while these sheets are free, and are themselves uncertain by 0.1 to 0.35 eV. With spin–orbit shifts added, HSE06's one-electron levels missed 21 measured depths by 0.30 eV on average (14% of the gap, against a mark of 10%), mostly by being shallower, and ordered 87% of clearly different pairs rightly. Its charge transition levels missed 12 by 0.29 eV (15%), the screened hybrid's by 0.27 (14%), and both ordered only 55% rightly. HSE06 had the measured type of doping in 24 of 26 cases, and the site, shape or spin in 10 of 14, some of them measured on thicker crystals, and two hosts' ionisation energies missed by 3% on average. Before doubtful measurements were set aside those were 25 of 29, 10 of 15 and, for three hosts, 6%. No formation energy was checked against a measurement. In r²SCAN+rVV10, and mostly in Mo and W dichalcogenides, a cell about twice as large moved formation energies and levels by 0.02 eV on average (under 1% of the mean energy or gap), though a shallow carrier's can move by 0.2. In that functional VASP repeated 49 formation energies to 0.02 eV on average (0.7% of their mean size), and 99 levels to under 0.01 eV (0.3% of the gap). In 59 cases from across this kind, a search with three times the starts found an HSE06 state that was over 0.1 eV lower (4% of a typical gap) at 10 of 195 charges, by up to 0.85 eV, though at none in a Mo or W dichalcogenide.", "definitions": "A defect counts as named while its guests stay near their sites and no other atom leaves its own by most of a bond. Other defects of the same atoms, such as swaps, weren't searched in full. Charge transition levels are thermodynamic, between the lowest shapes and spins found at each charge, and include the weakly screened energy of charging a sheet in vacuum. Of the band gaps, only the screened hybrid's and G₀W₀'s have that energy too, so a level just beyond another method's edge (a negative depth) can be inside a free sheet's gap. The screened hybrid's depths can be a few tenths of an eV too large, as its gap is mostly wider than G₀W₀'s and lacks spin–orbit coupling. A substrate or a dielectric would narrow the gap, and make donors and acceptors shallower. A carrier spreads over the cell if its mean weight on the outer half of the atoms is over 60% of that on all. A charge that is only such a carrier isn't counted, and a method that doesn't hold a charge has no value for its levels. A defect that is positive at mid-gap acts as a donor, and one that is negative as an acceptor, while a neutral one may still be a deep trap. There two charges are given where a level lies within 0.1 eV, and a neutral defect's spread carrier counts as given up. The screening length is 2π times the in-plane polarisability. One-electron levels are Kohn–Sham eigenvalues above that method's valence band, aligned by the far atoms with no charge correction. They're among the ten bands on either side of the last filled one, less those that spread over the cell. Without spin or spin–orbit coupling each holds two electrons. HSE06's solid reservoirs have r²SCAN+rVV10's cells, which are scaled to its own minimum unless they hold layers, chains or molecules. In a limit that is rich in one of the host's elements, the monolayer sets the other's, and no further compound is considered. A method in which the monolayer is unstable against its elements has no such limits. Heights count from the bent sheet, and nearest atoms are in Å from the defect's middle, with z along the normal. Moments are Hirshfeld's. A small v is a vacancy.", "notes": ["This semiconducting 2H form of WTe₂ is metastable. In r²SCAN+rVV10 the 1T′ monolayer is 0.12 eV lower for each formula unit.", "In r²SCAN+rVV10 the level to the charge +2 lies well inside the valence band, and isn't listed.", "In HSE06 the level to the charge -2 lies well inside the conduction band, and isn't listed."], "host_values": {"lattice_constants_Å": {"HSE06": [3.52], "r²SCAN+rVV10": [3.538], "rev-vdW-DF2": [3.541]}, "bonds_in_HSE06_Å": {"W–Te": [2.71]}, "band_gap_eV": {"HSE06": 1.53, "screened hybrid": 1.9, "r²SCAN+rVV10": 1.18, "rev-vdW-DF2": 1.1, "r²SCAN+rVV10 with spin–orbit coupling": 0.86, "G₀W₀ from r²SCAN, on HSE06's structure": 1.71}, "valence_band_from_the_vacuum_eV": {"HSE06": -5.0, "screened hybrid": -5.2, "r²SCAN+rVV10": -4.88, "rev-vdW-DF2": -4.9, "r²SCAN+rVV10 with spin–orbit coupling": -4.59}, "static_screening_length_in_r²SCAN+rVV10_Å": 61.4, "carriers_trapped_by_the_perfect_sheet": {"about": "In the same cells and methods, the sheet with no defect was searched for a pair of holes or of electrons that traps itself, from joined atoms and broken bonds, and in HSE06 for a single carrier, from a few distortions. A positive depth means that they are lower trapped than in the band, and a negative one that the state is metastable. No barrier to trapping was calculated, and none of this was checked against a measurement.", "states": [{"carriers": "an electron", "structure_in_HSE06": "No bond is made or broken. The largest moment is 0.49 μB, on W.", "transition": "(0/-1)", "below_the_conduction_band_eV": {"HSE06": -0.28, "screened hybrid": -0.08}}]}, "formation_energy_eV_per_formula_unit": {"HSE06": -0.39, "r²SCAN+rVV10": 0.01, "rev-vdW-DF2": 0.06}}, "formation_energy_when_neutral_eV": {"caution": "Some of these results are doubtful; see the notes after them.", "from solid Br (Cmce) and solid Te (P3_121)": {"HSE06": 1.09, "r²SCAN+rVV10": 0.95, "rev-vdW-DF2": 0.93}, "on the two limits": "They are lower bounds, since a guest's own compounds with the host's elements may form first, which can raise them by several eV.", "W-rich, with Br from solid Br (Cmce)": {"HSE06": 0.89}, "Te-rich, with Br from solid Br (Cmce)": {"HSE06": 1.09}, "notes_on_the_results": {"caution": ["The defect overlaps its images, so this value depends on the cell's size. In r²SCAN+rVV10 it moves by +0.17 eV from Γ to the zone's boundary. In r²SCAN+rVV10 and rev-vdW-DF2 a carrier spreads over the cell, unlike in HSE06."]}}, "charge_with_the_Fermi_level_at_mid_gap": {"HSE06": "+1", "screened hybrid": "+1", "r²SCAN+rVV10": "+1", "rev-vdW-DF2": "+1"}, "charges_stable_within_the_gap": {"HSE06": [1, 0, -1], "screened hybrid": [1, 0, -1]}, "charge_transition_levels": [{"transition": "(+1/0)", "caution": "Some of these results are doubtful; see the notes after them.", "from_the_vacuum_eV": {"HSE06": -3.99, "screened hybrid": -3.99, "r²SCAN+rVV10": -4.05, "rev-vdW-DF2": -4.12, "r²SCAN+rVV10 with spin–orbit coupling": -4.06}, "above_the_valence_band_eV": {"HSE06": 1.0, "screened hybrid": 1.21, "r²SCAN+rVV10": 0.83, "rev-vdW-DF2": 0.78, "r²SCAN+rVV10 with spin–orbit coupling": 0.53}, "below_the_conduction_band_eV": {"HSE06": 0.52, "screened hybrid": 0.69, "r²SCAN+rVV10": 0.35, "rev-vdW-DF2": 0.32, "r²SCAN+rVV10 with spin–orbit coupling": 0.33}, "notes_on_the_results": {"caution": ["The defect overlaps its images, so this value depends on the cell's size. In r²SCAN+rVV10 it moves by +0.17 eV from Γ to the zone's boundary. In r²SCAN+rVV10, rev-vdW-DF2 and r²SCAN+rVV10 with spin–orbit coupling a carrier spreads over the cell, unlike in HSE06."]}}, {"transition": "(0/-1)", "caution": "Some of these results are doubtful; see the notes after them.", "from_the_vacuum_eV": {"HSE06": -3.65, "screened hybrid": -3.73, "r²SCAN+rVV10": -3.8, "rev-vdW-DF2": -3.93, "r²SCAN+rVV10 with spin–orbit coupling": -3.8}, "above_the_valence_band_eV": {"HSE06": 1.34, "screened hybrid": 1.47, "r²SCAN+rVV10": 1.08, "rev-vdW-DF2": 0.97, "r²SCAN+rVV10 with spin–orbit coupling": 0.79}, "below_the_conduction_band_eV": {"HSE06": 0.18, "screened hybrid": 0.43, "r²SCAN+rVV10": 0.1, "rev-vdW-DF2": 0.13, "r²SCAN+rVV10 with spin–orbit coupling": 0.07}, "notes_on_the_results": {"caution": ["The defect overlaps its images, so this value depends on the cell's size. In r²SCAN+rVV10 it moves by -0.19 eV from Γ to the zone's boundary. In r²SCAN+rVV10, rev-vdW-DF2 and r²SCAN+rVV10 with spin–orbit coupling a carrier spreads over the cell, unlike in HSE06."]}}], "agreement_of_the_methods": "HSE06, r²SCAN+rVV10 and rev-vdW-DF2 agree on the sign of the formation energy from the elements, and span 0.16 eV, or 15% of the largest. HSE06, screened hybrid, r²SCAN+rVV10 and rev-vdW-DF2 agree on its charge at mid-gap. From the vacuum, the 4 functionals' (+1/0) levels span 0.13 eV, or 9% of HSE06's gap. From the vacuum, the 4 functionals' (0/-1) levels span 0.28 eV, or 18% of HSE06's gap.", "states": [{"charge": 1, "method": "HSE06", "net_spin_μB": 0, "structure": "One Br lies 0.20 Å inwards from a site of Te, with 3 W at 2.58 Å.", "Bader_charges_e": ["Br -0.51"], "one_electron_levels_in_the_gap_eV": {"HSE06": [], "r²SCAN+rVV10 with spin–orbit coupling": []}, "charge_correction_eV": 0.66, "nearest_atoms": ["Br 0.00 0.00 1.58", "W 0.00 -2.02 -0.03", "W -1.75 1.01 -0.03", "W 1.75 1.01 -0.03", "Te 0.00 0.00 -1.85", "Te 1.75 -3.04 1.79", "Te -1.76 3.03 1.79", "Te 3.51 0.00 1.79", "Te 1.76 3.03 1.79", "Te -1.75 -3.04 1.79", "Te -3.50 0.00 1.79"]}, {"charge": 0, "method": "HSE06", "net_spin_μB": 1, "structure": "One Br lies 0.24 Å inwards and 0.05 Å sideways from a site of Te, with 3 W at 2.60 and 2.63 (×2) Å.", "largest_moments_μB": ["W 0.67", "W 0.28", "W 0.06"], "Bader_charges_e": ["Br -0.52"], "one_electron_levels_in_the_gap_eV": {"HSE06": ["0.72: up, filled, 72% on W, 25% on Te"], "r²SCAN+rVV10 with spin–orbit coupling": []}, "nearest_atoms": ["Br 0.00 0.00 1.55", "W 0.00 -2.07 -0.02", "W -1.85 1.01 -0.02", "W 1.94 0.83 -0.03", "Te 0.01 0.00 -1.79", "Te 1.73 2.95 1.71", "Te -1.74 -3.07 1.80", "Te 1.77 -3.08 1.78", "Te -1.79 3.00 1.82", "Te -3.52 -0.05 1.81", "Te 3.58 -0.10 1.88"]}, {"charge": -1, "method": "HSE06", "net_spin_μB": 0, "structure": "One Br lies 0.23 Å outwards from a site of Te, with 3 W at 2.64 Å. Of the host's atoms, these have drawn together: W–W from 3.52 to 2.92 Å, W–W from 3.52 to 2.94 Å and W–W from 3.52 to 2.95 Å.", "Bader_charges_e": ["Br -0.50"], "one_electron_levels_in_the_gap_eV": {"HSE06": ["0.63: filled, 63% on W, 32% on Te, 5% on Br"], "r²SCAN+rVV10 with spin–orbit coupling": ["0.30 (×2): filled"]}, "charge_correction_eV": 0.66, "nearest_atoms": ["Br 0.00 0.00 2.00", "W -1.47 0.84 -0.03", "W -0.01 -1.70 -0.03", "W 1.47 0.86 -0.03", "Te -1.78 2.98 1.72", "Te 1.76 2.98 1.73", "Te 3.46 0.04 1.73", "Te -1.70 -3.02 1.73", "Te -3.47 0.05 1.72", "Te 1.69 -3.02 1.72", "Te 0.00 0.00 -2.14"], "next_states_found": [{"higher_by_eV": {"HSE06": 0.22}, "net_spin_μB": 2, "structure": "One Br lies 0.27 Å inwards and 0.05 Å sideways from a site of Te, with 3 W at 2.64 (×2) and 2.68 Å."}, {"higher_by_eV": {"HSE06": 0.28}, "net_spin_μB": 0, "structure": "One Br lies 0.22 Å inwards and 0.08 Å sideways from a site of Te, with 3 W at 2.59, 2.64 and 2.68 Å. Of the host's atoms, these have drawn together: W–W from 3.52 to 2.85 Å, W–W from 3.52 to 3.10 Å and W–W from 3.52 to 3.15 Å."}]}], "lowest_neutral_shapes_of_the_search": [{"method": "r²SCAN+rVV10, roughly, in the small cell", "above_the_lowest_eV": 0.0, "net_spin_μB": 1, "structure": "One Br lies 0.23 Å inwards and 0.06 Å sideways from a site of Te, with 3 W at 2.61 and 2.65 (×2) Å."}, {"method": "r²SCAN+rVV10, roughly, in the small cell", "above_the_lowest_eV": 0.01, "net_spin_μB": 1, "structure": "One Br lies 0.07 Å outwards from a site of Te, with 3 W at 2.61 Å. Of the host's atoms, these have drawn together: W–W from 3.54 to 3.15 Å and W–W from 3.54 to 3.17 Å (×2)."}, {"method": "r²SCAN+rVV10, roughly, in the small cell", "above_the_lowest_eV": 0.13, "net_spin_μB": 1, "structure": "One Br lies 0.14 Å sideways from a site of Te, with 3 W at 2.63 (×2) and 2.95 Å."}, {"method": "r²SCAN+rVV10, roughly, in the small cell", "above_the_lowest_eV": 0.3, "net_spin_μB": 1, "structure": "One Br lies 0.22 Å inwards and 0.06 Å sideways from a site of Te, with 3 W at 2.59 and 2.71 (×2) Å. Of the host's atoms, these have drawn together: W–W from 3.54 to 2.89 Å, W–W from 3.54 to 2.94 Å (×2), W–W from 3.54 to 2.95 Å (×2), W–W from 3.54 to 2.97 Å and W–W from 3.54 to 2.98 Å (×2), among others."}], "run_times": ["r²SCAN+rVV10 single point in our DFT code (36 atoms): 15 s on 4 vCPUs (AMD EPYC).", "r²SCAN+rVV10 rough relaxations of the search, up to eight in turn, in our DFT code, 16 runs (36 atoms): 33 to 2,105 s each on 4 vCPUs (AMD EPYC 9755).", "relaxations with a learned potential, and not DFT (36 atoms): 2 s on one shared H100.", "r²SCAN+rVV10 single point in our DFT code, 6 runs (108 atoms): 45 to 217 s each on 16 vCPUs (AMD EPYC, AMD EPYC 9755, Intel Xeon 6975P-C).", "r²SCAN+rVV10 relaxation in our DFT code, 15 runs (108 atoms): 99 to 1,120 s each on 16 vCPUs (AMD EPYC 9755, Intel Xeon Platinum 8488C).", "HSE06 single point in our DFT code (108 atoms): 13 s on one H100.", "HSE06 relaxation in our DFT code, 16 runs (108 atoms): 13 to 66 s each on one H100.", "HSE06 search for a lower electronic state in our DFT code, 4 runs (108 atoms): 63 to 69 s each on one H100.", "r²SCAN+rVV10 search for a lower electronic state in our DFT code, 5 runs (108 atoms): 593 to 1,000 s each on 16 vCPUs (AMD EPYC 9755, Intel Xeon 6975P-C).", "screened hybrid single point in our DFT code (108 atoms): 33 s on one H200.", "screened hybrid single point with a search for a lower electronic state in our DFT code, 4 runs (108 atoms): 50 to 168 s each on one H100.", "rev-vdW-DF2 single point in our DFT code (108 atoms): 26 s on 16 vCPUs (AMD EPYC).", "rev-vdW-DF2 relaxation with a search for a lower electronic state in our DFT code, 4 runs (108 atoms): 122 to 524 s each on 16 vCPUs (AMD EPYC 9755, Intel Xeon 6975P-C).", "r²SCAN+rVV10 spin–orbit single point in our DFT code (108 atoms): 17 s on one H200.", "r²SCAN+rVV10 spin–orbit single point with a search for a lower electronic state in our DFT code, 4 runs (108 atoms): 26 to 79 s each on one H100."]}